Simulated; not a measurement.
{"formula": "C9H13N5S2", "space_group": "P-1", "property": "refractive index and optical absorption", "method": {"name": "r²SCAN+rVV10 by independent particles, moved to HSE06's gap, without excitons, local fields, phonons or spin–orbit coupling", "program": "dft", "known_error": "In our tests on three crystals of molecules or rare-gas atoms the refractive index was 6 to 9% too high, partly because their relaxed cells are denser than the measured ones."}, "notes": ["Local fields, which are strong in a molecule or a molecular ion, would lower the index most along its bonds, and can halve the birefringence.", "The onsets rest on HSE06's gap, which is too narrow in such crystals, and leave out excitons, which lower a real edge and so take back much of that error, or reverse it. In our two tests, that gap lay 0.3 and 0.4 eV above the measured edge of absorption.", "Coordinates of k are in the reciprocal axes of the conventional cell.", "The remaining notes are on the crystal's structure and ground state.", "In a crystal of molecules, the gap in r²SCAN+rVV10 was typically 35 to 45% narrower than by G₀W₀ in our tests."], "values": {"refractive_index_at_long_wavelengths": 1.9, "electronic_permittivity": 3.6, "refractive_index_at_589_nm": 1.97, "refractive_index_at_589_nm_by_polarisation": {"at 44° from c": 1.62, "nearly perpendicular to the ac plane": 2.06, "at 28° from a": 2.19}, "birefringence_at_long_wavelengths": 0.48, "birefringence_at_589_nm": 0.566, "abbe_number": 15, "onset_of_direct_absorption_at_1_per_μm_eV": 3.91, "onset_above_band_gap_eV": 0.06, "onset_of_direct_absorption_at_10_per_μm_eV": 3.99, "direct_absorption_at_589_nm_per_μm": 0, "efficiency_of_an_ideal_solar_cell_0.5_μm_thick_by_direct_absorption_percent": 0.1}, "structure": {"cell": {"a": 5.807, "b": 9.292, "c": 10.934, "alpha": 89.26, "beta": 73.73, "gamma": 75.2}, "sites": [["C", "2i", 0.0314, 0.2321, 0.3378], ["C", "2i", 0.0994, 0.0767, 0.3208], ["C", "2i", 0.1273, 0.6124, 0.0715], ["C", "2i", 0.1538, 0.6906, 0.7135], ["C", "2i", 0.1666, 0.9201, 0.8015], ["C", "2i", 0.1843, 0.1491, 0.9115], ["C", "2i", 0.2594, 0.7653, 0.7829], ["C", "2i", 0.2739, 0.5984, 0.3575], ["C", "2i", 0.3495, 0.8421, 0.3841], ["H", "2i", 0.0134, 0.5519, 0.1381], ["H", "2i", 0.0595, 0.8129, 0.331], ["H", "2i", 0.1171, 0.2881, 0.3917], ["H", "2i", 0.1334, 0.8261, 0.1354], ["H", "2i", 0.1114, 0.5633, 0.3525], ["H", "2i", 0.1296, 0.582, 0.9753], ["H", "2i", 0.2176, 0.5701, 0.6977], ["H", "2i", 0.3158, 0.5802, 0.0798], ["H", "2i", 0.3242, 0.5598, 0.4436], ["H", "2i", 0.3556, 0.0533, 0.4216], ["H", "2i", 0.4011, 0.9408, 0.9075], ["H", "2i", 0.4065, 0.7075, 0.8226], ["H", "2i", 0.4302, 0.5487, 0.2745], ["N", "2i", 0.0053, 1.0038, 0.2511], ["N", "2i", 0.0328, 0.7713, 0.1], ["N", "2i", 0.2123, 0.759, 0.3576], ["N", "2i", 0.2579, -0.0002, 0.875], ["N", "2i", 0.2738, 0.9936, 0.3768], ["S", "2i", 0.368, 0.2248, 0.972], ["S", "2i", 0.3925, 0.2317, 0.5698]], "relaxed_in": "r²SCAN+rVV10", "starting_structure": "a measured one from the Crystallography Open Database"}, "ground_state": {"method": "r²SCAN+rVV10", "program": "dft", "energy_above_hull_meV_per_atom": 137, "magnetic_order": "none"}, "notes_on_the_results": {"notes": ["Every transition is moved up by 0.80 eV, which makes the least direct gap 3.91 eV, as in HSE06. The band gap in HSE06 is 3.85 eV, and without phonons nothing is absorbed between the two.", "The transition across r²SCAN+rVV10's least direct gap, at a point near k = (0.18, −0.41, 0.39), is weak: its Kane energy 2|p|²/m is 0.16 eV, as a mean over polarisations. The first transition at that point whose mean Kane energy is 1 eV or more lies 0.25 eV higher. But absorption is strong just above that gap, so the transition across the least direct gap doesn't describe the edge.", "The polarisations' onsets lie close together: their spread, from where one reaches 1 per μm to where all do, is 0.08 eV.", "Up to 11 eV, the mean ε₂, smoothed by 0.1 eV, has peaks of 5.9 at 4.4 eV, 1.5 at 5.6 eV, 3.4 at 6.6 eV and 2.1 at 8.8 eV."]}, "run_times": {"this_property": ["HSE06 single point with band energies (58 atoms, 12 k-points, bands at 5 k-points): 37 s on 16 vCPUs (Intel Xeon).", "r²SCAN+rVV10 single point with independent-particle optics (58 atoms, 36 k-points, 222 bands, k·p interpolation between the k-points): 42 s on 16 vCPUs (Intel Xeon).", "r²SCAN+rVV10 single point with independent-particle optics (58 atoms, 36 k-points, 1 k-point for the optics, 80 empty bands): 33 s on 16 vCPUs (Intel Xeon).", "Together these used 30 vCPU-minutes."]}}